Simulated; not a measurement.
{"formula": "LiTlSm2S4", "space_group": "Cmcm", "property": "relaxed structure and formation energy", "method": {"name": "r²SCAN+rVV10", "program": "our DFT code"}, "notes": ["A learned potential took the relaxation's first steps, and DFT finished it. No distortion of lower symmetry was looked for, except any that an order of spins or orbitals brings, so the crystal may be unstable against one.", "The values with spin–orbit coupling rest on a further run, with no atom moved. All the others leave it out. In our tests on six compounds, our DFT code and VASP differed by 0.01 eV per atom on average in the coupling's effect on the formation energy.", "The hull is built from a list of measured and predicted phases of these elements, in the same method. Most of those were relaxed by a learned potential and then loosely by DFT, which in a few left the potential's cell as it was.", "A label such as S1 counts that element's sites, in the structure's order.", "The formation energy is relative to bcc Li, hcp Tl, rhombohedral Sm and orthorhombic S₈.", "Our list of phases has no other structure of this formula, so none was compared.", "Sm is calculated as trivalent, with its 4f electrons held in the core, so their moment and levels are left out. Its PAW file is pslibrary's, regenerated with an added f projector that was set by agreement with VASP.", "Holding 4f in the core leaves false steps in formation energy from one lanthanide to the next. The energy above the hull mostly cancels these steps. A frozen 4f shell overstates the lanthanides' contraction. In our r²SCAN tests against measured cells, insulators' volumes were typically 2% too large with Pr or Nd and 1 to 2% too small with Dy to Tm, against 0.5% too large with Y, La or Lu. Sm's empty 4f level may really lie below the conduction band, and narrow the gap.", "The gap in r²SCAN+rVV10 is typically 20 to 30% too narrow, by our tests.", "Its values with spin–orbit coupling are our DFT code's without it, plus the changes that VASP finds in r²SCAN, since our DFT code can't add it with our PAW files that hold 4f electrons in the core."], "structure": {"cell": {"a": 4.07, "b": 13.553, "c": 14.124}, "sites": [["Li", "4c", 0, 0.1703, 0.25], ["Tl", "4c", 0, 0.8981, 0.25], ["Sm", "8f", 0, 0.3659, 0.5606], ["S", "4a", 0, 0, 0], ["S", "4c", 0, 0.5756, 0.25], ["S", "8f", 0, 0.2632, 0.109]], "relaxed_in": "r²SCAN+rVV10", "before_relaxation": {"source": "a calculated one from the Alexandria database", "space_group": "Cmcm", "cell": {"a": 4.103, "b": 13.725, "c": 14.251}, "sites": [["Li", "4c", 0, 0.1714, 0.25], ["Tl", "4c", 0, 0.9008, 0.25], ["Sm", "8f", 0, 0.3658, 0.5603], ["S", "4a", 0, 0, 0], ["S", "4c", 0, 0.5772, 0.25], ["S", "8f", 0, 0.2614, 0.1075]]}}, "values": {"formation_energy_eV_per_atom": -1.884, "energy_above_hull_meV_per_atom": 14, "band_gap_eV": 1.73, "gap_is_direct": false, "least_direct_gap_eV": 1.97, "density_g_per_cm3": 5.46, "volume_Å3_per_atom": 24.35, "magnetic_order_without_4f_moments": "none", "formation_energy_with_spin_orbit_eV_per_atom": -1.863, "band_gap_with_spin_orbit_eV": 1.71, "least_direct_gap_with_spin_orbit_eV": 1.96, "dimensions_of_bonding": 3, "is_polar": false, "nearest_neighbours_Å": {"Li–S": 2.36, "Sm–S": 2.77, "Tl–S": 3.15}, "neighbours": {"Li": "4 S (2 at 2.36 and 2 at 2.41 Å) [LiS₄ tetrahedron, angles 107 to 115°]", "Tl": "6 S (2 at 3.15 and 4 at 3.38 Å) [distorted TlS₆ trigonal prism; 2 more S at 3.79 Å]", "Sm": "6 S (3 at 2.77, 1 at 2.79 and 2 at 2.86 Å) [SmS₆ octahedron, angles 84 to 96°]", "S1": "4 Sm at 2.86 Å", "S2": "2 Li at 2.41 Å (115° apart), 2 Sm at 2.79 Å and 2 Tl at 3.15 Å", "S3": "1 Li at 2.36 Å, 3 Sm at 2.77 Å and 2 Tl at 3.38 Å"}, "shortest_distances_of_other_pairs_Å": {"Li–Sm": 3.4, "Li–Tl": 3.69}, "lowest_mixture_of_other_formulas": [{"formula": "TlSmS2", "space_group": "R-3m", "share_of_atoms": 0.5, "formation_energy_eV_per_atom": -1.707, "structure_is_from": "the Materials Project"}, {"formula": "Sm2S3", "space_group": "Pnma", "share_of_atoms": 0.312, "formation_energy_eV_per_atom": -2.435, "structure_is_from": "the Materials Project"}, {"formula": "Li2S", "space_group": "Fm-3m", "share_of_atoms": 0.188, "formation_energy_eV_per_atom": -1.511, "structure_is_from": "the Materials Project"}], "energy_above_that_mixture_meV_per_atom": 14}, "notes_on_the_results": {"notes": ["Through its 4 S, Li shares edges with 3 Tl and 4 Sm, and corners with 2 Li (Li–S–Li 115°), 2 Tl and 2 Sm. Through its 6 S, Tl shares faces with 2 Tl, edges with 3 Li and 2 Sm, and corners with 2 Li and 12 Sm. Through its 6 S, Sm shares edges with 2 Li, 1 Tl and 5 Sm, and corners with 1 Li, 6 Tl and 3 Sm (Sm–S–Sm 147 to 180°).", "No moments survive from a start with parallel spins.", "The band gap is indirect, from Γ to the zone-boundary point k = (0, 1, 0). The least direct gap lies at a point near k = (0, 0.78, 0). Here k is in the reciprocal axes of the conventional cell.", "In VASP's r²SCAN, the gap with spin–orbit coupling is 1.75 eV, against 1.77 eV without it."], "on_the_method": {"known_error": "On compounds with a large volume per atom in our tests, it missed measured formation enthalpies by 0.06 eV per atom and volumes by 1.7% on average. Its competing phases and elements may have used any of our builds. Put on one zero, their energies agreed within 0.13 meV per atom in nine of ten, but about one magnetic run in fifty ended in another state."}}, "run_times": {"relaxation_and_ground_state": ["The learned potential PET-OMat, first guess at the structure, which DFT may not use (16 atoms): 13 s on 4 vCPUs (Intel Xeon).", "Our DFT code, r²SCAN+rVV10 single point (16 atoms, 24 k-points, spin-polarised): 26 s on 4 vCPUs (Intel Xeon).", "Our DFT code, r²SCAN+rVV10 relaxation, 2 runs (16 atoms): 10 s (96 k-points, 2 steps) and 12 s (24 k-points, 6 steps) on 16 vCPUs (Intel Xeon).", "Our DFT code, r²SCAN+rVV10 single point with band energies, 2 runs (16 atoms, 24 k-points): 10 s (bands at 21 k-points) and 15 s (bands at 60 k-points) on 16 vCPUs (Intel Xeon)."]}}